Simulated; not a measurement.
{"formula": "SrLa2AlN", "space_group": "P4/mmm", "property": "electric field gradients and quadrupole couplings", "method": {"name": "r²SCAN+rVV10", "program": "dft", "known_error": "In our tests on 74 crystals, 83 quadrupole couplings of various elements lay typically 10% from the measured ones, and within 25% four times in five, though small ones can be far off."}, "notes": ["The gradients are for atoms at rest. Vzz is the tensor's principal value of largest size. A coupling is the size of eQVzz/h, for the isotope's tabulated quadrupole moment Q (Stone, IAEA, INDC(NDS)-0833, 2021)."], "caution": "Some of these results are doubtful; see the notes after them.", "values": {"sites": {"Sr": {"Vzz_1e21_V_per_m2": -11.8, "asymmetry": 0.0, "isotope": "87Sr", "quadrupole_coupling_size_MHz": 86.9, "highest_NQR_line_MHz": 14.5}, "La": {"Vzz_1e21_V_per_m2": -28.3, "asymmetry": 0.11, "isotope": "139La", "quadrupole_coupling_size_MHz": 141, "highest_NQR_line_MHz": 30.1}, "Al": {"Vzz_1e21_V_per_m2": 0.49, "asymmetry": 0.0, "Vzz_axis": "along c", "isotope": "27Al", "quadrupole_coupling_size_MHz": 1.73, "highest_NQR_line_MHz": 0.518}, "N": {"Vzz_1e21_V_per_m2": 1.5, "asymmetry": 0.0, "isotope": "14N", "quadrupole_coupling_size_MHz": 0.743, "highest_NQR_line_MHz": 0.557}}}, "structure": {"cell": {"a": 5.091, "c": 5.18}, "sites": [["Sr", "1a", 0, 0, 0], ["La", "2e", 0, 0.5, 0.5], ["Al", "1c", 0.5, 0.5, 0], ["N", "1b", 0, 0, 0.5]], "relaxed_in": "r²SCAN+rVV10", "starting_structure": "a calculated one from the Alexandria database"}, "ground_state": {"method": "r²SCAN+rVV10", "program": "dft", "energy_above_hull_meV_per_atom": 58, "magnetic_order": "none"}, "notes_on_the_results": {"notes": ["At Al, a coarser mesh of k-points changes the gradient by 6%.", "By Löwdin's projections, Al's p orbital along the axis of Vzz holds 0.78 electrons, and the two across it 0.85 each on average. These counts move charge from anions to cations, so they compare only between sites with like neighbours, and to about 0.03 electron. In our tests an imbalance of under 0.2 electron followed the gradient poorly.", "At Sr, La and N, a coarser mesh of k-points may change the gradient by up to a quarter, or by 0.04 × 10²¹ V/m² where it is small."]}, "run_times": {"this_property": ["r²SCAN+rVV10 single point with electric field gradients (5 atoms, 2,816 k-points): 9 s on 16 vCPUs (AMD EPYC).", "r²SCAN+rVV10 single point with electric field gradients (5 atoms, 1,372 k-points): 21 s on 4 vCPUs (Intel Xeon).", "r²SCAN+rVV10 single point (5 atoms, 640 k-points): 14 s on 4 vCPUs (AMD EPYC).", "Together these used 4.7 vCPU-minutes."]}}